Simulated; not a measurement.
{"formula": "La5Zr3N8", "space_group": "R-3m", "property": "relaxed structure and formation energy", "method": {"name": "r²SCAN", "program": "dft", "known_error": "On compounds other than oxides and halides in our tests, it missed measured formation enthalpies by 0.06 eV per atom and volumes by 1.6% on average. Its competing phases and elements may have used any of our builds. Put on one zero, their energies agreed within 0.13 meV per atom in nine of ten, but about one magnetic run in fifty ended in another state."}, "notes": ["A learned potential took the relaxation's first steps, and DFT finished it. No distortion of lower symmetry was looked for, except any that an order of spins or orbitals brings, so the crystal may be unstable against one.", "The hull is built from a list of measured and predicted phases of these elements, in the same method. Most of those were relaxed by a learned potential and then loosely by DFT, which in a few left the potential's cell as it was.", "In our tests the cohesive energies of 22 transition metals missed by 0.4 eV per atom on average, and a compound carries its elements' errors in proportion.", "The states at the Fermi level are averaged over about 0.1 eV.", "A label such as La1 counts that element's sites, in the structure's order.", "The formation energy is relative to double hcp La, ω-Zr (lower in r²SCAN than its usual form) and N₂ molecules.", "Our list of phases has no other structure of this formula, so none was compared."], "structure": {"cell": {"a": 6.989, "c": 17.656}, "sites": [["La", "3a", 0, 0, 0], ["La", "3b", 0, 0, 0.5], ["La", "9d", 0.5, 0, 0.5], ["Zr", "9e", 0.5, 0, 0], ["N", "6c", 0, 0, 0.2621], ["N", "18h", 0.1547, 0.8453, 0.5953]], "relaxed_in": "r²SCAN", "before_relaxation": {"source": "a guess, made by putting other elements into a known structure and scaling its cell", "space_group": "R-3m", "cell": {"a": 6.994, "c": 17.146}, "sites": [["La", "3a", 0, 0, 0], ["La", "3b", 0, 0, 0.5], ["La", "9d", 0.5, 0, 0.5], ["Zr", "9e", 0.5, 0, 0], ["N", "6c", 0, 0, 0.2571], ["N", "18h", 0.1611, 0.8389, 0.5889]]}}, "values": {"formation_energy_eV_per_atom": -1.648, "energy_above_hull_meV_per_atom": 55, "cohesive_energy_eV_per_atom": 6.34, "band_gap_eV": 0.0, "states_at_fermi_level_per_eV_per_atom": 0.26, "unenhanced_sommerfeld_coefficient_mJ_per_K2_per_mol_of_atoms": 0.6, "density_g_per_cm3": 7.21, "volume_Å3_per_atom": 15.56, "magnetic_order": "none", "dimensions_of_bonding": 3, "is_polar": false, "nearest_neighbours_Å": {"Zr–N": 2.32, "La–N": 2.5}, "neighbours": {"La1": "6 N at 2.50 Å, 6 Zr at 3.49 Å and 6 La at 3.57 Å [LaN₆ octahedron, angles 83 to 97°]", "La2": "6 N at 2.52 Å, 6 La at 3.49 Å and 6 Zr at 3.57 Å [LaN₆ octahedron, angles 80 to 100°]", "La3": "6 N (2 at 2.63 and 4 at 2.69 Å), 8 La (6 at 3.49 and 2 at 3.57 Å) and 4 Zr at 3.57 Å [LaN₆ octahedron, angles 82 to 98°]", "Zr": "6 N (4 at 2.32 and 2 at 2.38 Å), 8 La (2 at 3.49 and 6 at 3.57 Å) and 4 Zr at 3.49 Å [ZrN₆ octahedron, angles 84 to 96°]", "N1": "3 Zr at 2.38 Å and 3 La at 2.63 Å", "N2": "2 Zr at 2.32 Å and 4 La (1 at 2.50, 1 at 2.52 and 2 at 2.69 Å)"}, "lowest_mixture_of_other_formulas": [{"formula": "LaZrN2", "space_group": "R-3m", "share_of_atoms": 0.75, "formation_energy_eV_per_atom": -1.759, "structure_is_from": "Alexandria"}, {"formula": "LaN", "space_group": "I4mm", "share_of_atoms": 0.25, "formation_energy_eV_per_atom": -1.531, "structure_is_from": "our own calculations"}], "energy_above_that_mixture_meV_per_atom": 55}, "notes_on_the_results": {"notes": ["Through their 6 N, La1 and La2 each share edges with 6 La and 6 Zr, and corners with 6 La (La–N–La 168°). Through its 6 N, La3 shares edges with 8 La and 4 Zr, and corners with 6 Zr. Through its 6 N, Zr shares edges with 8 La and 4 Zr, and corners with 6 La.", "The LaN in the mixture lies 12 meV per atom below a measured form, which is in space group Fm-3m (COD 1537959).", "No lower state came from starting with parallel or opposed spins."]}, "run_times": {"relaxation_and_ground_state": ["The learned potential PET-MAD, first guess at the structure, which DFT may not use (16 atoms): 10 s on 4 vCPUs (AMD EPYC).", "r²SCAN single point, 7 runs (16 atoms): from 8 s (5×5×5 k-mesh, light settings) to 18 s (7×7×7 k-mesh) on 4 vCPUs (AMD EPYC), summing to 93 s.", "r²SCAN single point, 5 runs (spin-polarised, light settings): from 12 s (16 atoms, 5×5×5 k-mesh) to 27 s (32 atoms, 64 k-points) on 16 vCPUs (AMD EPYC), summing to 93 s.", "r²SCAN relaxation (16 atoms, 196 k-points, 5 steps): 12 s on 16 vCPUs (AMD EPYC).", "r²SCAN single point with band energies (16 atoms, 6×6×6 k-mesh, bands at 111 k-points): 16 s on 16 vCPUs (AMD EPYC).", "Together these used 39 vCPU-minutes."]}}